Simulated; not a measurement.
{"formula": "ZnMn4F10", "space_group": "R-3m", "property": "refractive index and optical absorption", "method": {"name": "r²SCAN+U by independent particles, moved to HSE06's gap, without excitons, local fields, phonons or spin–orbit coupling", "program": "dft", "known_error": "We have no test on magnets, and in our tests on 54 other crystals with direct gaps over 1.2 eV, it missed the refractive index measured below the gap by 3% on average."}, "notes": ["In a magnet one shift for all transitions is crude, and those within an ion's own shell, which colour many such crystals, are missing. Its magnetic order, with its orbitals, has less symmetry than the given structure, and so adds to any difference between polarisations. Domains, or warmth, would average that part out.", "The onsets share the error of HSE06's gap. We have no test on such salts of divalent manganese, and in our tests on ten ionic halides without moments, to which it gave 4 to 6 eV, HSE06 was 1.1 to 2.6 eV narrower than the measured band gap.", "The remaining notes are on the crystal's structure and ground state.", "In our tests on five chlorides and bromides, the gap in r²SCAN with a U was up to 1.5 eV too narrow. We have tested no fluoride, whose gap may be several eV too narrow.", "r²SCAN+U can choose the wrong magnetic order, or give one to a crystal that really has none."], "caution": "The crystal's structure or ground state is in some doubt; see the notes after the results.", "values": {"refractive_index_at_long_wavelengths": 1.55, "electronic_permittivity": 2.41, "refractive_index_at_589_nm": 1.56, "birefringence_at_long_wavelengths": 0.003, "birefringence_at_589_nm": 0.003, "abbe_number": 73, "onset_of_direct_absorption_at_1_per_μm_eV": 6.37, "onset_above_band_gap_eV": 1.46, "onset_of_direct_absorption_at_10_per_μm_eV": 7.62, "direct_absorption_at_589_nm_per_μm": 0, "efficiency_of_an_ideal_solar_cell_0.5_μm_thick_by_direct_absorption_percent": 0.0}, "structure": {"cell": {"a": 3.644, "c": 44.204}, "sites": [["Zn", "3a", 0, 0, 0], ["Mn", "6c", 0, 0, 0.2006], ["Mn", "6c", 0, 0, 0.398], ["F", "6c", 0, 0, 0.0475], ["F", "6c", 0, 0, 0.1497], ["F", "6c", 0, 0, 0.2516], ["F", "6c", 0, 0, 0.3484], ["F", "6c", 0, 0, 0.449]], "relaxed_in": "r²SCAN+U (U = 1.7 eV on Mn)", "starting_structure": "a calculated one from the Alexandria database"}, "ground_state": {"method": "r²SCAN+U", "program": "dft", "energy_above_hull_meV_per_atom": 50, "magnetic_order": "antiferromagnetic"}, "notes_on_the_results": {"notes": ["Every transition is moved up by 1.21 eV, which makes the least direct gap 4.92 eV, as in HSE06. That is also its band gap, to within 0.02 eV.", "The transition across r²SCAN+U's least direct gap is forbidden or nearly so: its Kane energy 2|p|²/m is under 0.01 eV. The first transition at that point whose mean Kane energy is 1 eV or more lies 2.68 eV higher.", "Direct absorption that is under 1 per μm, but can still matter in a thick piece, begins at the least direct gap of 4.92 eV.", "Some polarisation reaches 1 per μm at 6.24 eV, and at 6.42 eV all of them do, a spread of 0.18 eV. By axis, it is first reached at 6.40 eV across c and 6.25 eV along c.", "Up to 12 eV, the mean ε₂, smoothed by 0.1 eV, has peaks of 1.2 at 8.3 eV and 2.2 at 10.2 eV.", "The remaining notes are on the crystal's structure and ground state.", "In rougher runs, whose k-points may differ, another magnetic order lies only 2.5 meV per Mn above the one that is given, and has a gap in r²SCAN+U that is about 0.4 eV narrower."]}, "run_times": {"this_property": ["HSE06 single point with band energies (30 atoms, 15 k-points, bands at 7 k-points, spin-polarised): 78 s on 16 vCPUs (AMD EPYC).", "r²SCAN+U single point with independent-particle optics (30 atoms, 100 k-points, 261 bands, k·p interpolation between the k-points, spin-polarised): 97 s on 16 vCPUs (AMD EPYC).", "r²SCAN+U single point with independent-particle optics (30 atoms, 100 k-points, 1 k-point for the optics, 88 empty bands, spin-polarised): 73 s on 16 vCPUs (AMD EPYC).", "Together these used 66 vCPU-minutes."]}}